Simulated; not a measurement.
{"formula": "Ni2Cu5Zn5", "space_group": "C2/m", "property": "relaxed structure and formation energy", "method": {"name": "r²SCAN", "program": "dft", "known_error": "On alloys and other crystals with few anions or none in our tests, it missed measured formation enthalpies by 0.05 eV per atom and volumes by 1.5% on average. Its competing phases and elements may have used any of our builds. Put on one zero, their energies agreed within 0.13 meV per atom in nine of ten, but about one magnetic run in fifty ended in another state."}, "notes": ["A learned potential took the relaxation's first steps, and DFT finished it. No distortion of lower symmetry was looked for, except any that an order of spins or orbitals brings, so the crystal may be unstable against one.", "The hull is built from a list of measured and predicted phases of these elements, in the same method. Most of those were relaxed by a learned potential and then loosely by DFT, which in a few left the potential's cell as it was.", "In our tests the cohesive energies of 22 transition metals missed by 0.4 eV per atom on average, and a compound carries its elements' errors in proportion.", "The states at the Fermi level are averaged over about 0.1 eV.", "A label such as Cu1 counts that element's sites, in the structure's order.", "The formation energy is relative to ferromagnetic fcc Ni, fcc Cu and hcp Zn.", "Our list of phases has no other structure of this formula, so none was compared."], "structure": {"cell": {"a": 11.084, "b": 3.64, "c": 8.046, "beta": 117.29}, "sites": [["Ni", "4i", 0.3325, 0, 0.9983], ["Cu", "2a", 0, 0, 0], ["Cu", "4i", 0.0855, 0, 0.7559], ["Cu", "4i", 0.1682, 0, 0.5022], ["Zn", "2d", 0, 0.5, 0.5], ["Zn", "4i", 0.2491, 0, 0.2373], ["Zn", "4i", 0.4214, 0, 0.7585]], "relaxed_in": "r²SCAN", "before_relaxation": {"source": "a calculated one from the Alexandria database", "space_group": "C2/m", "cell": {"a": 11.187, "b": 3.693, "c": 8.207, "beta": 117.15}, "sites": [["Ni", "4i", 0.3328, 0, 0.9984], ["Cu", "2a", 0, 0, 0], ["Cu", "4i", 0.0857, 0, 0.7562], ["Cu", "4i", 0.1684, 0, 0.5025], ["Zn", "2d", 0, 0.5, 0.5], ["Zn", "4i", 0.2493, 0, 0.2372], ["Zn", "4i", 0.4216, 0, 0.7582]]}}, "values": {"formation_energy_eV_per_atom": -0.112, "energy_above_hull_meV_per_atom": 35, "cohesive_energy_eV_per_atom": 3.12, "band_gap_eV": 0.0, "states_at_fermi_level_per_eV_per_atom": 0.39, "unenhanced_sommerfeld_coefficient_mJ_per_K2_per_mol_of_atoms": 0.91, "density_g_per_cm3": 8.77, "volume_Å3_per_atom": 12.02, "magnetic_order": "none", "dimensions_of_bonding": 3, "is_polar": false, "nearest_neighbours_Å": {"Ni–Zn": 2.48, "Cu–Zn": 2.51, "Ni–Cu": 2.53, "Cu–Cu": 2.54}, "neighbours": {"Ni": "5 Zn at 2.48 to 2.54 Å, 5 Cu (3 at 2.53 and 2 at 2.60 Å) and 2 Ni at 2.59 Å [cuboctahedron]", "Cu1": "6 Zn (4 at 2.51 and 2 at 2.54 Å), 2 Cu at 2.54 Å and 4 Ni at 2.60 Å [cuboctahedron]", "Cu2": "3 Ni at 2.53 Å, 3 Cu (1 at 2.54, 1 at 2.59 and 1 at 2.62 Å) and 6 Zn (2 at 2.57 and 4 at 2.58 Å) [cuboctahedron]", "Cu3": "4 Cu (2 at 2.58, 1 at 2.59 and 1 at 2.62 Å) and 8 Zn (4 at 2.60, 3 at 2.61 and 1 at 2.66 Å) [cuboctahedron]", "Zn1": "8 Cu (4 at 2.58 and 4 at 2.60 Å) and 4 Zn (2 at 2.60 and 2 at 2.61 Å) [cuboctahedron]", "Zn2": "3 Ni (2 at 2.48 and 1 at 2.49 Å), 6 Cu at 2.54 to 2.66 Å and 3 Zn (1 at 2.61 and 2 at 2.64 Å) [cuboctahedron]", "Zn3": "7 Cu (2 at 2.51, 2 at 2.58 and 3 at 2.61 Å), 2 Ni at 2.52 and 2.54 Å and 3 Zn (1 at 2.60 and 2 at 2.64 Å) [cuboctahedron]"}, "lowest_mixture_of_other_formulas": [{"formula": "Cu3Zn", "space_group": "Pm-3m", "share_of_atoms": 0.439, "formation_energy_eV_per_atom": -0.076, "structure_is_by_analogy": true}, {"formula": "NiZn", "space_group": "P4/mmm", "share_of_atoms": 0.333, "formation_energy_eV_per_atom": -0.254, "structure_is_from": "the Materials Project"}, {"formula": "Cu5Zn8", "space_group": "I-43m", "share_of_atoms": 0.228, "formation_energy_eV_per_atom": -0.126, "structure_is_from": "the Materials Project"}], "energy_above_that_mixture_meV_per_atom": 35}, "notes_on_the_results": {"notes": ["No lower state came from starting with parallel or opposed spins."]}, "run_times": {"relaxation_and_ground_state": ["The learned potential PET-OMat, first guess at the structure, which DFT may not use (12 atoms): 13 s on 4 vCPUs (AMD EPYC).", "r²SCAN single point, 4 runs (12 atoms): from 16 s to 26 s (both of those: 240 k-points, light settings) on 4 vCPUs (Intel Xeon), summing to 79 s.", "r²SCAN single point, 9 runs: from 11 s (12 atoms, 240 k-points, spin-polarised, light settings) to 68 s (24 atoms, 120 k-points, spin-polarised, light settings) on 16 vCPUs, summing to 3.5 min.", "r²SCAN relaxation, 2 runs (12 atoms): 28 s (735 k-points, 5 steps) and 32 s (240 k-points, 6 steps) on 16 vCPUs.", "r²SCAN single point with band energies (12 atoms, 300 k-points, bands at 424 k-points): 15 s on 16 vCPUs (AMD EPYC).", "Together these used 83 vCPU-minutes."]}}